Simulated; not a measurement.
{"formula": "NbVPt4", "space_group": "Pmmm", "property": "electric field gradients and quadrupole couplings", "method": {"name": "r²SCAN", "program": "dft", "known_error": "These runs use the DFT code's usual PAW data, as the ground state did."}, "notes": ["The gradients are for atoms at rest. Vzz is the tensor's principal value of largest size. A coupling is the size of eQVzz/h, for the isotope's tabulated quadrupole moment Q (Stone, IAEA, INDC(NDS)-0833, 2021). A site's number counts its element's sites in the structure's order.", "Spin–orbit coupling is left out, which can move the gradients at and beside Pt. In our tests it moved some heavy elements' by next to nothing, and Bi's in Bi₂Se₃ by over half.", "The gradients are those of the magnetic state, whose order, uneven filling of the orbitals or slight distortion can give a site a gradient or an asymmetry that the structure's symmetry forbids. Where it makes a site's atoms differ, the largest is given. An NQR line leaves out the hyperfine field of that order, which would split it.", "The remaining notes are on the crystal's structure and ground state.", "r²SCAN can give a metal moments that are too large, or that the real one lacks, and can choose the wrong order."], "caution": "Some of these results are doubtful; see the notes after them.", "values": {"sites": {"Nb": {"Vzz_1e21_V_per_m2": 3.48, "asymmetry": 0.99, "isotope": "93Nb", "quadrupole_coupling_size_MHz": 27.0, "highest_NQR_line_MHz": 4.11}, "V": {"Vzz_1e21_V_per_m2": 2.7, "asymmetry": 0.69, "isotope": "51V", "quadrupole_coupling_size_MHz": 3.4, "highest_NQR_line_MHz": 0.692}, "Pt1": {"Vzz_1e21_V_per_m2": 10.1, "asymmetry": 0.82, "Vzz_axis": "along b"}, "Pt2": {"Vzz_1e21_V_per_m2": 7.38, "asymmetry": 0.01, "Vzz_axis": "along b"}}}, "structure": {"cell": {"a": 2.77, "b": 3.912, "c": 8.43}, "sites": [["Nb", "1a", 0, 0, 0], ["V", "1h", 0.5, 0.5, 0.5], ["Pt", "2q", 0, 0, 0.3402], ["Pt", "2t", 0.5, 0.5, 0.1682]], "relaxed_in": "r²SCAN", "starting_structure": "a calculated one from the Open Quantum Materials Database"}, "ground_state": {"method": "r²SCAN", "program": "dft", "energy_above_hull_meV_per_atom": 27, "magnetic_order": "antiferromagnetic"}, "notes_on_the_results": {"notes": ["By Löwdin's projections in the DFT code, Pt1's d orbitals hold 8.96 electrons, and dxy + dx²−y² − (dxz + dyz)/2 − dz² is +0.01, with z along the axis of Vzz; Pt2's d orbitals hold 8.90 electrons, and dxy + dx²−y² − (dxz + dyz)/2 − dz² is +0.03, with z along the axis of Vzz. These counts move charge from anions to cations, so they compare only between sites with like neighbours, and to about 0.03 electron. A positive imbalance makes Vzz more positive, but uneven p orbitals, which aren't counted, often outweigh it.", "The gradient at Pt1 and Pt2 is what is left of large parts that cancel.", "At Nb and V, a coarser mesh of k-points may change the gradient by up to a quarter, or by 0.04 × 10²¹ V/m² where it is small.", "We haven't compared a gradient at Pt1 and Pt2 with measurement, so the known error doesn't cover it.", "Where the asymmetry is near 1, Vzz's sign and axis say little."]}, "run_times": {"this_property": ["r²SCAN single point with electric field gradients, 3 runs (12 atoms, 960 k-points, spin-polarised): 1.7 to 3.2 min each on 16 vCPUs (Intel Xeon), summing to 7.4 min.", "r²SCAN search for the lowest filling of the orbitals with electric field gradients (12 atoms, 960 k-points, spin-polarised): 2.9 min on 16 vCPUs (Intel Xeon).", "r²SCAN single point with electric field gradients on a coarser k-mesh as a check (12 atoms, 486 k-points, spin-polarised): 2.4 min on 4 vCPUs (Intel Xeon).", "r²SCAN single point (12 atoms, 648 k-points, spin-polarised): 43 s on 16 vCPUs (AMD EPYC).", "Together these used 3.1 vCPU-hours."]}}